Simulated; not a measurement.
{"formula": "Rb3AgSi4", "space_group": "Pmmn", "property": "spin–orbit splittings at the band edges", "method": {"name": "r²SCAN with spin–orbit coupling", "program": "dft", "known_error": "In our tests on 11 semiconductors with no atom heavier than tellurium, r²SCAN's split-off energies were typically 5% under the measured ones (in Carrier and Wei, arXiv:cond-mat/0403409), while its gaps are usually too narrow, and its spin splittings have had only one test against measurement (Sakano et al., arXiv:1205.3005)."}, "notes": ["The bands, and so the gap, were made self-consistent with spin–orbit coupling, with no atom moved.", "The crystal has an inversion, which with time reversal keeps every level twofold, so no band's spins are split.", "Coordinates of k are in the reciprocal axes of the conventional cell.", "The remaining notes are on the crystal's structure and ground state.", "In an intermetallic compound, boride, carbide or silicide of a transition metal, the gap in r²SCAN can be too wide as well as too narrow."], "structure": {"origin_choice": 2, "cell": {"a": 6.913, "b": 12.326, "c": 6.055}, "sites": [["Rb", "2a", 0.25, 0.25, 0.072], ["Rb", "4e", 0.25, 0.0186, 0.6622], ["Ag", "2b", 0.25, 0.75, 0.807], ["Si", "4e", 0.25, 0.6464, 0.1752], ["Si", "4f", 0.5674, 0.25, 0.5649]], "relaxed_in": "r²SCAN", "starting_structure": "a calculated one, made by putting other elements into a structure from the Materials Project or the Crystallography Open Database and relaxing it with the learned potential PET-OMat"}, "values": {"r²SCAN_gap_without_the_coupling_eV": 1.44, "r²SCAN_gap_with_the_coupling_eV": 1.44, "valence_top_at": "zone-boundary point k = (0.5, 0, 0.5)", "conduction_bottom_at": "zone-boundary point k = (0.5, 0.5, 0)", "valence_spin_splitting_meV": 0, "valence_spin_splitting_coefficient_α_eV_Å": 0, "conduction_spin_splitting_meV": 0, "conduction_spin_splitting_coefficient_α_eV_Å": 0}, "ground_state": {"method": "r²SCAN", "program": "dft", "energy_above_hull_meV_per_atom": 0, "magnetic_order": "none"}, "notes_on_the_results": {"notes": ["Without the coupling, neither edge is a threefold level that lies clear of the other bands, so no split-off energy is given."]}, "run_times": {"this_property": ["r²SCAN+SOC single point with band energies (16 atoms, 16 k-points, with a search for the band edges over many further k-points): 24 s on 16 vCPUs (Intel Xeon)."]}}